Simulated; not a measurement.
{"formula": "Ca2Cr2O7", "space_group": "C2/m", "property": "magnetic ordering temperature, exchange couplings and magnons", "method": {"name": "r²SCAN+U (U = 1 eV on Cr) fit to collinear orders' energies, with a classical Monte Carlo", "program": "The DFT code and UppASD 6.0.2", "known_error": "On oxides and fluorides with a U it was mostly too low, and came within a quarter of the measured ordering temperature for 7 of 9 in our first test but only 1 of 11 in a second, where it gave 0.1 to 2 times the measured one, and it was far too high for a ferromagnetic iodide."}, "notes": ["The couplings are from the energies of collinear orders, with the relaxed crystal held. 19 runs were made, in cells of up to 22 atoms. The k-meshes have 60 to 120 points. The order's distortion, which is averaged out of the structure, is left out of these runs too. It lowers the calculated order, so the model can understate that order's stability and its ordering temperature.", "The Curie–Weiss temperature is much rougher than an ordering temperature, and can have the wrong sign where couplings compete.", "A coupling's neighbours are the number of such pairs that an atom of its first site has, on average.", "With the same couplings, quantum spins S would have mean-field and Curie–Weiss temperatures (S + 1)/S times as large as these classical ones.", "With a U the couplings and magnons may still be too strong. Classical spins order too low, which can hide that in the temperature.", "The remaining notes are on the crystal's structure and ground state.", "r²SCAN+U can choose the wrong magnetic order, or give one to a crystal that really has none."], "caution": "Some of these results are doubtful; see the notes after them.", "values": {"neel_temperature_K": null, "mean_field_temperature_K": null, "curie_weiss_temperature_K": 307, "model_keeps_the_order": true, "magnon_bandwidth_meV": null, "mean_spins_with_what_they_induce_μB": {"Cr": 1.0}, "chief_couplings": [{"pair": "Cr–Cr", "distance_Å": 3.46, "neighbours": 1, "J_meV": 79.5}]}, "structure": {"cell": {"a": 7.112, "b": 9.314, "c": 4.917, "beta": 101.72}, "sites": [["Ca", "4g", 0, 0.3068, 0], ["Cr", "4i", 0.2229, 0, 0.4102], ["O", "2c", 0, 0, 0.5], ["O", "4i", 0.3817, 0, 0.7135], ["O", "8j", 0.2365, 0.1493, 0.2227]], "relaxed_in": "r²SCAN+U (U = 1 eV on Cr)", "starting_structure": "a calculated one from the Alexandria database"}, "ground_state": {"method": "r²SCAN+U", "program": "dft", "energy_above_hull_meV_per_atom": 91, "magnetic_order": "antiferromagnetic"}, "notes_on_the_results": {"notes": ["They are fitted to E = −Σ J e·e over pairs of unit vectors, so a positive J favours parallel spins. There are 7 couplings, out to 6.2 Å, which take in those of longer bonds. Of the couplings, 6 are too small to tell from none, and taken as none. The fit misses the energies by 1.6 meV per spin, where those energies span 82 meV per spin. So large a misfit could hide weak couplings that matter, so the results are rough.", "All of one atom's couplings add up to: Cr +79.5 meV.", "In the model this order is stable against every small turn, so no spiral, canting or other order lies lower.", "In a classical Monte Carlo (UppASD) it is disordered even at a twenty-fifth of the 307 K of mean field, so no ordering temperature or magnons are given. Its couplings of over a twentieth of the strongest join the spins only into small groups.", "The remaining notes are on the crystal's structure and ground state.", "Another structure of this formula, one built by analogy with a form of Ca₂V₂O₇, in space group P-1, lies 36 meV per atom below the crystal.", "In its magnetic order, a distortion shifts atoms by up to 0.01 Å, which is averaged out in the structure that is given.", "In our tests on oxides of tetravalent or pentavalent Cr, so narrow a gap in r²SCAN with a U was typically a quarter of HSE06's. So it may be several times too narrow, though the only one that we could set against measurement was too wide."]}, "run_times": {"this_property": ["r²SCAN+U single point, 17 runs (22 atoms, spin-polarised): from 13 s (75 k-points) to 57 s (60 k-points) on 16 vCPUs, summing to 8.9 min.", "r²SCAN+U single point, 2 runs (11 atoms, 120 k-points, spin-polarised): 65 to 99 s each on 4 vCPUs (Intel Xeon).", "UppASD, classical Heisenberg Monte Carlo temperature scan with the model's ground state and spin waves (4 spins and 2 couplings per cell, supercells of some thousands of spins): 5 s on 16 vCPUs (AMD EPYC).", "Together these used 2.6 vCPU-hours."]}}